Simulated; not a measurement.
{"formula": "C18H20B2F6MnN12Sb", "space_group": "P-1", "property": "band gap", "method": {"name": "HSE06, without phonons or spin–orbit coupling, but for the values that name the coupling", "program": "dft", "known_error": "In our tests on 44 magnetic insulators of 3d metals, HSE06 missed the measured gap, mostly an edge of absorption, by 0.7 eV on average, and was usually too wide."}, "notes": ["The least direct gap is taken within one spin.", "HSE06's band edges were sought on its k-mesh, at points where the ground state's bands lie at or near their edges, and where its own levels pointed to a narrower gap. So a place that symmetry doesn't fix is usually taken from those bands, and is only rough.", "Excitations within a partly filled d shell can absorb light far below this gap.", "That is with the moments along c, and is only an estimate, since a magnet's band edges may be other states in the two methods.", "Coordinates of k are in the reciprocal axes of the conventional cell.", "The remaining notes are on the crystal's structure and ground state.", "r²SCAN+rVV10 can choose the wrong magnetic order, or give one to a crystal that really has none."], "caution": "The crystal's structure or ground state is in some doubt; see the notes after the results.", "structure": {"cell": {"a": 7.385, "b": 8.658, "c": 9.874, "alpha": 99.71, "beta": 91.84, "gamma": 107.48}, "sites": [["Mn", "1a", 0, 0, 0], ["Sb", "1g", 0, 0.5, 0.5], ["B", "2i", 0.1395, 0.9076, 0.2664], ["C", "2i", 0.1498, 0.7108, 0.9141], ["C", "2i", 0.1966, 0.1326, 0.641], ["C", "2i", 0.2222, 0.6063, 0.9761], ["C", "2i", 0.2233, 0.6599, 0.1168], ["C", "2i", 0.3231, 0.2968, 0.1508], ["C", "2i", 0.3343, 0.0774, 0.8203], ["C", "2i", 0.3686, 0.1213, 0.692], ["C", "2i", 0.3996, 0.2, 0.3287], ["C", "2i", 0.4472, 0.3396, 0.2695], ["N", "2i", 0.0703, 0.0975, 0.7343], ["N", "2i", 0.1099, 0.8206, 0.0112], ["N", "2i", 0.1533, 0.0632, 0.8453], ["N", "2i", 0.1567, 0.7893, 0.1358], ["N", "2i", 0.2074, 0.142, 0.1393], ["N", "2i", 0.2554, 0.0831, 0.2494], ["H", "2i", 0.1226, 0.7125, 0.8066], ["H", "2i", 0.1554, 0.1651, 0.5465], ["H", "2i", 0.1929, 0.8733, 0.3696], ["H", "2i", 0.2623, 0.5039, 0.9231], ["H", "2i", 0.2639, 0.6151, 0.2049], ["H", "2i", 0.3108, 0.3663, 0.0723], ["H", "2i", 0.4289, 0.0559, 0.8955], ["H", "2i", 0.461, 0.1768, 0.4206], ["H", "2i", 0.4426, 0.5458, 0.6923], ["H", "2i", 0.5005, 0.1435, 0.6439], ["F", "2i", -0.0016, 0.2917, 0.4005], ["F", "2i", 0.0995, 0.4515, 0.6613], ["F", "2i", 0.251, 0.5963, 0.4532]], "relaxed_in": "r²SCAN+rVV10", "starting_structure": "a measured one from the Crystallography Open Database"}, "values": {"band_gap_eV": 3.53, "gap_type": "indirect", "valence_top_at": "zone-boundary point k = (0.5, 0, 0)", "conduction_bottom_at": "zone-boundary point k = (0.5, −0.5, 0.5)", "least_direct_gap_eV": 3.64, "least_direct_gap_at": "near k = (0.33, 0.33, −0.33)", "band_gap_with_spin_orbit_eV": 3.53}, "ground_state": {"method": "r²SCAN+rVV10", "program": "dft", "energy_above_hull_meV_per_atom": 276, "band_gap_eV": 1.16, "band_gap_with_spin_orbit_eV": 1.16, "magnetic_order": "ferromagnetic", "kind_of_order_is_decided_in_this_method": false}, "notes_on_the_results": {"notes": ["Both edges belong to the minority spin.", "Spin–orbit coupling doesn't change the gap in r²SCAN+rVV10 on this structure, and so is taken not to change HSE06's.", "The remaining notes are on the crystal's structure and ground state.", "Its volume ends 5% smaller than in the measured structure from which it began. The calculation leaves out thermal and zero-point expansion.", "The magnetic order is undecided, since the lowest states are too close to rank with confidence. The spins lie 7.4 Å or more apart and hardly couple, so they would be paramagnetic at all but the lowest temperatures.", "The gap depends on the order: in r²SCAN+rVV10 and on the same k-points, another state, with opposed spins and no net moment, has a gap that is 0.09 eV wider."]}, "run_times": {"this_property": ["HSE06 single point with band energies (60 atoms, 18 k-points, bands at 7 k-points, spin-polarised): 70 s on 32 vCPUs (AMD EPYC)."]}}